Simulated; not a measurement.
{"formula": "RbPbVS4", "space_group": "P2_1/m", "property": "effective masses", "method": {"name": "r²SCAN+rVV10 without spin–orbit coupling or phonons, as the bare bands' conductivity masses, averaged over each edge's carriers at 300 K", "program": "The DFT code and BoltzTraP2 26.3.1"}, "notes": ["A carrier's mass is the harmonic mean over directions.", "The distance to the next band is the least at one k-point, among the states within 0.1 eV of the edge.", "Spin–orbit coupling on its heavy atoms can change the masses markedly.", "Coordinates of k are in the reciprocal axes of the conventional cell."], "caution": "Some of these results are doubtful; see the notes after them.", "structure": {"cell": {"a": 6.739, "b": 6.76, "c": 8.775, "beta": 107.63}, "sites": [["Rb", "2e", 0.2185, 0.25, 0.4297], ["Pb", "2e", 0.2506, 0.25, 0.9443], ["V", "2e", 0.6984, 0.25, 0.8128], ["S", "2e", 0.8915, 0.25, 0.6576], ["S", "2e", 0.8904, 0.25, 0.0574], ["S", "4f", 0.5046, 0.4988, 0.2261]], "relaxed_in": "r²SCAN+rVV10", "starting_structure": "a calculated one from the Alexandria database"}, "values": {"electron_mass_mₑ": 3.3, "electron_masses_by_direction_mₑ": {"at 3° from a": 1.9, "along b": 2.7, "at 3° from the normal to the ab plane": 39}, "electron_density_of_states_mass_mₑ": 4.1, "effective_density_of_conduction_states_at_300_K_per_cm3": 2.1e+20, "conduction_bottom_at": "zone-boundary point k = (0.5, 0, −0.5)", "distance_to_the_next_conduction_band_eV": 0.02, "hole_mass_mₑ": 1.6, "hole_masses_by_direction_mₑ": {"along b": 0.99, "at 21° from the normal to the bc plane": 1.8, "at 10° from [10−1]": 3.8}, "hole_density_of_states_mass_mₑ": 3.4, "effective_density_of_valence_states_at_300_K_per_cm3": 1.6e+20, "valence_top_at": "near k = (0.5, 0.32, 0)", "distance_to_the_next_valence_band_eV": 0.0}, "ground_state": {"method": "r²SCAN+rVV10", "program": "dft", "energy_above_hull_meV_per_atom": 0, "magnetic_order": "none"}, "notes_on_the_results": {"notes": ["A check of the slopes at some points suggests that the interpolation makes the holes about 10% too heavy.", "The remaining notes are on the crystal's structure and ground state.", "Spin–orbit coupling narrows the gap in r²SCAN+rVV10 little, if at all. In our tests on such compounds of Pb, Bi or Po, that gap was typically 20 to 30% narrower than HSE06's, which may itself be too wide."], "on_the_method": {"known_error": "We have no test on bands as narrow as its electrons', whose masses depend strongly on the functional, and whose real carriers often hop as small polarons, while in our tests the holes' masses of nine semiconductors were 13% off HSE06's."}}, "run_times": {"this_property": ["r²SCAN+rVV10 single point with band energies, 6 runs (14 atoms, 24 k-points): from 8 s (bands at 48 k-points) to 22 s (bands at 320 k-points) on 16 vCPUs (Intel Xeon), summing to 99 s.", "r²SCAN+rVV10 single point with band energies (14 atoms, 24 k-points, bands at 1 k-point): 7 s on 4 vCPUs (Intel Xeon).", "BoltzTraP2, band interpolation and Boltzmann transport (14 atoms, 9 bands, 658 irreducible k-points): 34 s on 4 vCPUs (AMD EPYC).", "Together these used 29 vCPU-minutes."]}}